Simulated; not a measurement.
{"material": "amorphous Ge₁₅As₁₀Te₄₆Se₂₉", "nominal_atomic_percent": {"As": 10.0, "Ge": 15.0, "Se": 29.0, "Te": 46.0}, "how_its_cells_were_made": "A learned potential (a NEP) cooled 6 melts of about 100 atoms (starting temperature 1200 K) at 0.7 K/ps, under 0.3 GPa, and another, PET-MAD, annealed them. VASP, in r²SCAN+rVV10 without spin, then relaxed each glass's atoms and volume at 0 K. The melts were cooled under a load, which was chosen to bring six trial glasses near their measured densities. So fast a quench leaves more disorder than a real glass has, and the composition may really crystallise or unmix.", "cell": "Number 6 of 6. One cell's values scatter about the glass's.", "atoms_in_the_cell": {"As": 10, "Ge": 15, "Se": 29, "Te": 46}, "structure": {"method": "A learned potential's quench, last relaxed in r²SCAN+rVV10 by our DFT code.", "cubic_cell_side_angstrom": 15.021, "positions_angstrom": {"As": [[5.46, 10.28, 12.19], [2.0, 5.67, 6.72], [1.71, 4.54, 14.82], [11.28, 7.2, 2.14], [5.4, 8.51, 7.76], [3.93, 7.64, 12.91], [14.15, 12.23, 8.74], [14.84, 12.07, 2.73], [13.73, 4.96, 0.99], [3.33, 9.34, 11.19]], "Ge": [[12.13, 14.62, 0.83], [6.49, 1.33, 11.2], [13.13, 7.17, 9.38], [11.33, 9.16, 11.89], [8.49, 13.95, 9.11], [14.27, 3.64, 10.0], [5.09, 4.37, 12.13], [12.96, 10.13, 0.03], [1.95, 2.5, 8.05], [4.8, 13.38, 12.35], [7.14, 8.18, 2.48], [2.72, 13.42, 3.41], [1.5, 12.56, 11.07], [1.92, 13.84, 7.37], [4.97, 6.7, 4.71]], "Se": [[0.56, 14.35, 3.09], [4.68, 11.72, 14.0], [5.64, 12.07, 10.56], [14.26, 13.27, 10.93], [6.44, 5.96, 2.99], [0.89, 1.96, 10.09], [2.91, 6.19, 1.09], [6.12, 6.4, 6.81], [3.37, 0.69, 7.43], [12.14, 1.64, 2.06], [5.51, 3.77, 14.42], [5.7, 8.0, 10.05], [2.4, 11.43, 2.24], [13.12, 9.33, 10.32], [3.05, 5.59, 12.01], [3.32, 4.44, 8.31], [4.42, 2.44, 10.91], [2.89, 12.47, 5.66], [6.41, 0.09, 9.16], [2.27, 11.98, 8.88], [6.31, 0.01, 13.17], [12.6, 2.84, 11.52], [3.17, 5.11, 4.65], [14.71, 11.76, 0.28], [11.59, 7.25, 13.28], [11.58, 11.06, 13.32], [8.36, 12.47, 7.29], [2.71, 14.44, 11.9], [1.51, 10.57, 12.35]], "Te": [[2.75, 8.18, 7.28], [10.14, 7.07, 4.5], [9.66, 2.73, 5.48], [14.17, 2.31, 13.56], [8.84, 9.09, 11.03], [11.51, 12.19, 8.65], [8.47, 3.01, 11.6], [9.25, 6.24, 7.97], [11.73, 11.19, 6.02], [9.07, 2.75, 8.2], [14.18, 14.6, 14.2], [13.24, 5.77, 3.35], [14.43, 14.28, 7.11], [9.79, 14.37, 14.7], [3.76, 8.99, 4.29], [0.04, 6.02, 10.67], [11.84, 9.77, 2.36], [9.14, 12.77, 11.35], [0.25, 2.86, 6.11], [14.12, 9.87, 6.24], [8.44, 9.26, 4.48], [8.63, 12.83, 3.16], [3.34, 2.45, 14.58], [10.48, 0.1, 11.97], [8.77, 8.16, 0.41], [7.52, 1.04, 5.03], [5.45, 2.94, 5.25], [6.2, 11.74, 4.0], [11.13, 5.57, 9.89], [13.09, 3.84, 7.66], [13.54, 7.22, 6.78], [2.18, 8.22, 14.77], [5.1, 9.58, 1.81], [13.98, 7.92, 14.04], [11.56, 3.27, 0.2], [9.29, 4.17, 1.64], [4.27, 2.34, 2.72], [4.86, 14.69, 2.62], [7.06, 5.37, 10.8], [9.24, 8.97, 8.33], [10.62, 0.45, 8.72], [8.36, 0.41, 2.21], [8.32, 5.59, 14.51], [12.22, 13.26, 2.99], [5.8, 12.7, 6.66], [0.44, 3.17, 1.69]]}}, "density": {"method": "The volume that VASP's r²SCAN+rVV10 gave after the learned potential's quench.", "known_error": "It was about 4% under the measured density in 32 chalcogenide glasses and films.", "g_per_cm3": 4.9}, "thermal_conductivity": {"method": "Calculated by the harmonic theory of Allen and Feldman, in r²SCAN+rVV10 without spin, by our plane-wave PAW DFT code. That relaxed the cell's atoms again at its volume, to 0.003 eV/Å, and found its force constants by perturbation theory, at 300 eV and Γ. They were interpolated to 4×4×4 wavevectors, with the long-ranged forces of the Born charges. A mode's diffusivity sums its couplings to the others by the heat flux, and we gave that sum's delta function a Gaussian's standard deviation of 0.31 meV, which is four spacings of the lower half of the modes. The modes have Bose–Einstein statistics, and the structure is frozen at every temperature. Anharmonicity, the long free paths of sound waves, any electrons' heat and a film's interfaces are left out.", "known_error": "It usually reads low, and it failed its check on changes. For about 35 chalcogenide glasses and films at room temperature, it gave a median of about 0.75 of the measured value, and 0.6 to 1.15 for eight in ten. Most bulk selenides read about 0.7, as did Ge₂Sb₂Te₅, the best-measured film, while one laboratory's films and two Te-rich glasses mostly read high. It followed the changes among bulk Ge–Ga–Se glasses, but among like tellurides it did worse than assuming none. Other temperatures are unchecked, and many such glasses soften or crystallise below 600 K.", "at_300_k_w_per_m_k": 0.123, "along_x_y_and_z_at_300_k_w_per_m_k": [0.117, 0.137, 0.113], "by_temperature_w_per_m_k": {"100 K": 0.114, "150 K": 0.119, "200 K": 0.121, "250 K": 0.122, "300 K": 0.123, "400 K": 0.123, "500 K": 0.123, "600 K": 0.124}}, "dielectric_response": {"method": "Perturbation theory in r²SCAN+rVV10 by our DFT code, on one shifted k-point, with the ions' part from the harmonic modes at Γ. One soft mode can dominate that part in a cell.", "known_error": "These weren't checked against measurements, and defect levels in a quenched cell's gap can inflate them. In 99 chalcogenide cells the electronic constant was a median 6% above that of a method in VASP, and the static one 9%. In this cell, the program warned that the k-points may be too few for this response.", "electronic_dielectric_constant": 10.8, "static_dielectric_constant": 19.6, "mean_born_charges_e": {"As": 1.68, "Ge": 2.39, "Se": -1.52, "Te": -0.19}}, "run_times": ["r²SCAN+rVV10 relaxation, perturbation theory with a field and Allen–Feldman sums in our DFT code (100 atoms): 3,286 s on 16 vCPUs (AMD EPYC)."]}